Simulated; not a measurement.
{"material": "amorphous Al₄₅Y₂₄Si₁₉Hf₁₂ oxide", "nominal_atomic_percent": {"Al": 16.95, "Hf": 4.52, "O": 62.34, "Si": 7.16, "Y": 9.04}, "how_its_cells_were_made": "The learned potential PET-MAD-S 1.6 cooled 6 melts of about 100 atoms (starting temperature 3500 to 3900 K) at 76 to 86 K/ps, with its pressure corrected to DFT's, to 45% of their starting temperature, and then to 300 K in a few ps. VASP, in r²SCAN+rVV10 without spin, then relaxed each glass's atoms and volume at 0 K. Springs kept the hot anions from pairing. So fast a quench leaves more disorder than a real glass has, and the composition may really crystallise or unmix.", "cell": "Number 2 of 6. One cell's values scatter about the glass's.", "atoms_in_the_cell": {"Al": 17, "Hf": 4, "O": 61, "Si": 7, "Y": 9}, "structure": {"method": "A learned potential's quench, last relaxed in r²SCAN+rVV10 by our DFT code.", "cubic_cell_side_angstrom": 10.776, "positions_angstrom": {"Al": [[9.67, 4.48, 5.75], [7.78, 5.61, 2.25], [5.84, 8.58, 3.1], [3.64, 10.36, 4.57], [9.35, 1.8, 5.37], [7.78, 8.69, 9.56], [4.82, 4.65, 3.14], [7.41, 3.47, 3.77], [2.93, 6.75, 3.8], [6.91, 0.28, 3.93], [5.84, 6.17, 8.68], [0.07, 5.9, 3.0], [4.87, 1.77, 2.79], [7.48, 4.21, 10.28], [6.06, 7.1, 0.7], [1.16, 3.03, 7.3], [0.59, 4.66, 9.9]], "Hf": [[1.48, 1.44, 3.84], [1.56, 9.16, 1.92], [8.63, 8.36, 3.44], [5.36, 8.22, 5.91]], "O": [[4.32, 7.8, 3.98], [7.16, 5.52, 0.6], [0.46, 9.89, 0.13], [3.35, 5.51, 2.71], [6.32, 9.43, 7.1], [2.21, 7.74, 0.71], [1.55, 0.65, 5.76], [5.16, 6.69, 7.15], [7.48, 9.85, 2.79], [10.54, 5.52, 4.68], [1.29, 7.33, 3.34], [6.88, 7.29, 2.28], [2.73, 10.36, 8.94], [1.98, 3.4, 3.97], [1.08, 1.49, 8.16], [10.62, 3.09, 6.17], [9.26, 6.6, 2.63], [7.98, 0.55, 5.24], [4.74, 4.72, 8.87], [3.08, 10.31, 0.91], [3.44, 2.73, 10.27], [5.39, 10.4, 10.06], [6.38, 7.56, 9.77], [8.69, 7.72, 8.37], [9.54, 8.6, 5.16], [8.53, 3.95, 2.52], [5.41, 0.68, 1.53], [8.35, 3.38, 5.24], [2.68, 3.52, 6.54], [4.86, 2.03, 8.16], [2.18, 10.01, 3.59], [8.68, 8.78, 0.29], [0.45, 4.66, 1.9], [0.69, 3.07, 10.63], [6.51, 1.96, 3.52], [5.37, 10.11, 4.08], [4.52, 3.29, 2.1], [9.92, 5.66, 9.68], [5.19, 8.78, 1.38], [3.43, 7.27, 9.27], [9.85, 0.77, 6.73], [9.47, 5.72, 6.97], [4.56, 6.21, 0.59], [7.49, 5.3, 8.75], [10.25, 1.68, 3.82], [3.66, 1.26, 3.97], [2.15, 5.37, 10.54], [7.97, 10.36, 9.01], [1.39, 7.11, 7.62], [4.48, 4.11, 4.76], [1.46, 1.62, 1.84], [2.56, 5.8, 5.31], [9.14, 0.59, 0.92], [6.51, 4.96, 3.41], [6.93, 8.07, 4.65], [0.36, 9.58, 7.48], [3.8, 9.56, 6.13], [8.6, 2.94, 10.58], [10.26, 9.31, 2.32], [1.16, 4.43, 8.29], [6.14, 3.03, 10.18]], "Si": [[9.72, 9.88, 0.85], [8.96, 6.11, 8.46], [2.92, 4.13, 5.08], [3.16, 6.63, 10.74], [4.73, 3.11, 9.34], [0.62, 0.34, 7.05], [4.7, 10.21, 0.74]], "Y": [[1.88, 1.15, 10.3], [7.3, 1.07, 10.5], [0.35, 7.32, 5.85], [2.94, 5.65, 7.7], [8.52, 9.81, 6.84], [4.62, 10.69, 8.0], [10.02, 2.69, 1.53], [1.57, 8.64, 9.13], [2.43, 3.79, 1.43]]}}, "density": {"method": "The volume that VASP's r²SCAN+rVV10 gave after the learned potential's quench.", "known_error": "It was 4% from the measured density (root mean square) in 45 oxide glasses and dense films.", "g_per_cm3": 4.17}, "thermal_conductivity": {"method": "Calculated by the harmonic theory of Allen and Feldman, in r²SCAN+rVV10 without spin, by our plane-wave PAW DFT code. That relaxed the cell's atoms again at its volume, to 0.003 eV/Å, and found its force constants by perturbation theory, at 500 eV and Γ. They were interpolated to 4×4×4 wavevectors, with the long-ranged forces of the Born charges. A mode's diffusivity sums its couplings to the others by the heat flux, and we gave that sum's delta function a Gaussian's standard deviation of 1.4 meV, which is four spacings of the lower half of the modes. The modes have Bose–Einstein statistics, and the structure is frozen at every temperature. Anharmonicity, the long free paths of sound waves, any electrons' heat and a film's interfaces are left out.", "known_error": "It usually reads low, and it failed its check on films. For about 55 bulk oxide glasses at room temperature, it gave a median 0.8 of the measured value, and 0.65 to 1.1 for eight in ten. About a quarter of those were measured as diffusivities, which we multiplied by our own heat capacities. For 19 oxide and nitride films the median was 0.8 too, but that range was 0.5 to 1.6, and it predicted the changes between one laboratory's films no better than assuming none. In–Zn and In–Ga–Zn oxides read 0.45 to 0.75, and no oxide of Hf or Zr could be checked. Other temperatures are nearly unchecked, and the cold values can be much lower still, as Si₃N₄'s was at 100 K.", "at_300_k_w_per_m_k": 0.859, "along_x_y_and_z_at_300_k_w_per_m_k": [0.871, 0.891, 0.817], "by_temperature_w_per_m_k": {"100 K": 0.401, "150 K": 0.575, "200 K": 0.701, "250 K": 0.792, "300 K": 0.859, "400 K": 0.947, "500 K": 0.998, "600 K": 1.03}}, "dielectric_response": {"method": "Perturbation theory in r²SCAN+rVV10 by our DFT code, on a shifted 2×2×2 mesh, with the ions' part from the harmonic modes at Γ. One soft mode can dominate that part in a cell.", "known_error": "These weren't themselves checked against measurements. In 356 oxide cells both constants were a median 2% above those of a method in VASP, whose static constant erred by about 25% against measured oxides. That one was 1.6 to 1.8 times too high for five of nine films with much La or Zr, and only 0.4 to 0.6 of the four highest measured constants, those of Nb₂O₅, SrTa₂O₆, LaLuO₃ and a bismuth borate.", "electronic_dielectric_constant": 3.04, "static_dielectric_constant": 9.73, "mean_born_charges_e": {"Al": 2.75, "Hf": 4.47, "O": -1.97, "Si": 3.24, "Y": 3.63}}, "run_times": ["r²SCAN+rVV10 relaxation, perturbation theory with a field and Allen–Feldman sums in our DFT code (98 atoms): 446 s on 16 vCPUs (AMD EPYC)."]}